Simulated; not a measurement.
{"property": "energy of a planar fault", "host": "BeSe", "host_structure": "zinc-blende", "fault": "intrinsic stacking fault on (1 1 1)", "series": ["The intrinsic stacking fault on (1 1 1) in zinc-blende crystals", "Planar faults in zinc-blende BeSe"], "definition": "The energy is the excess over the perfect crystal, for each unit of the fault's area.", "method": "r²SCAN, with plane waves and PAW, in a periodic cell of 34 atoms with no vacuum, and one fault in its 51 Å. The stacking defines the structure, so none was searched for. The atoms and the cell relaxed along the normal, keeping the threefold symmetry. The plane waves faded out smoothly about a cutoff of 450 eV, with Gaussian smearing of 0.01 eV, and energies are taken to zero width. It was relaxed on 7×7×1 k-points, and its energy is on 13×13×1. The DFT code's search for lower electronic states ran on each final structure, and included magnetic ones. HSE06, PBEsol and LDA repeated it as single points on r²SCAN's structures, at 300, 300 and 300 eV. The structures were scaled by 0.993 for PBEsol and 0.984 for LDA, which brings the pure host to that functional's own volume. HSE06 took the coarser mesh, and its energies add r²SCAN's change from that to the finer one. TASK gave band edges alone. There is no spin–orbit coupling, and no vibration or temperature. Neighbours are listed out to 2.73 Å, or to 1.22 times the nearest one's distance if that is more.", "known_errors": "Against measured intrinsic, I2 and single Shockley faults in 20 semiconductors, the median error was 10% (6 mJ/m²) in r²SCAN, 11% in HSE06, 18% in PBEsol and 29% in LDA. r²SCAN missed by a factor of 1.7 to 4.6 in ZnO, where it was low, and in GaN, InN, BeO, ZnS and ZnSe, where it was high. Other stackings' energies weren't checked. Cells half as long again moved 14 faults' energies by 1.2 mJ/m² (0.5%) on average, and at most by 9 (2.5%).", "fault_energy_mJ_per_m2": {"r2SCAN": 38.7, "HSE06": 36.8, "PBEsol": 26.6, "LDA": 28.2}, "agreement": "The methods agree on the sign. They span 12.1, or 37% of their mean size.", "beyond_DFT": {"about": "The random-phase approximation on r²SCAN's orbitals, in the DFT code, for unrelaxed and evenly spaced layers in a cell of 16 atoms, on 10×10×2 k-points, at 570 eV with screening to 300. The estimate adds its difference from r²SCAN there to r²SCAN's relaxed energy. On 19 measured faults such estimates had a median error of 16% (4 mJ/m²), against about 10% for r²SCAN.", "in_that_cell_mJ_per_m2": {"r2SCAN": 40.8, "RPA": 42.0}, "RPA_estimate_mJ_per_m2": 39.9}, "band_edges": {"about": "These are one-electron levels of the repeated cell, with no exciton. Each shift is from the perfect crystal's edge, aligned by the atoms' potentials midway between faults, and a narrowing over the gap means that the bands overlap. r²SCAN looked for the edges at the crystal's valleys and along lines of the plane's zone, and the other functionals took its best k-points, which are in the cell's first two reciprocal vectors. A share is a level's within 4 Å of a fault's middle, where 18% of the atoms lie. A level that the fault binds weakly or repels depends on the faults' spacing, and on the field that their steps of potential leave between them. A shift away from the gap comes from the repetition, and a lone fault has none. Against 12 measured falls of an exciton's energy at stacking faults, HSE06's narrowing had a median error of 23% (0.03 eV). It was within 15% for six of seven faults in 4H-SiC and 78% too large for the (4,1) fault, and 31 to 52% too small in GaN, ZnO and GaAs. Other boundaries' levels weren't checked. Cells half as long again moved five narrowings by 0.02 eV (14%) on average, and more than doubled 3C-SiC's, which is polar.", "HSE06": {"perfect_gap_eV": 3.487, "narrowing_eV": -0.015, "last_filled_level": {"shift_eV": 0.018, "share_near_a_fault": 0.44, "k_in_the_plane": [0.0, 0.0]}, "first_empty_level": {"shift_eV": 0.034, "share_near_a_fault": 0.03, "k_in_the_plane": [0.5, 0.5]}}, "r2SCAN": {"perfect_gap_eV": 3.126, "narrowing_eV": -0.016, "last_filled_level": {"shift_eV": 0.017, "share_near_a_fault": 0.42, "k_in_the_plane": [0.0, 0.0]}, "first_empty_level": {"shift_eV": 0.033, "share_near_a_fault": 0.03, "k_in_the_plane": [0.5, 0.5]}}, "TASK": {"perfect_gap_eV": 3.982, "narrowing_eV": -0.019, "last_filled_level": {"shift_eV": 0.015, "share_near_a_fault": 0.41, "k_in_the_plane": [0.0, 0.0]}, "first_empty_level": {"shift_eV": 0.034, "share_near_a_fault": 0.03, "k_in_the_plane": [0.5, 0.5]}}, "agreement_on_the_narrowing": "The methods agree on the sign. They span 0.004, or 24% of their mean size."}, "rise_in_an_electron's_potential_energy_across_the_fault_towards_the_cation_face_eV": {"r2SCAN": -0.011, "HSE06": -0.01, "PBEsol": -0.015, "LDA": -0.022}, "at_the_fault_r2SCAN": {"energy_for_each_cell_of_the_plane_meV": 27.9, "area_of_that_cell_ang2": 11.54, "on_the_coarser_mesh_mJ_per_m2": 38.7, "expansion_along_the_normal_ang": 0.035, "before_relaxing_mJ_per_m2": 40.7, "layers_by_cubic_or_hexagonal_stacking": "cccccccchhccccccc", "nearest_inequivalent_atoms": [{"element": "Se", "height_ang": -3.37, "stacking": "cubic", "neighbours_ang": "4 Be at 2.237", "bader_charge_e": -1.64}, {"element": "Be", "height_ang": -2.62, "stacking": "hexagonal", "neighbours_ang": "3 Se at 2.238, 1 Se at 2.247", "bader_charge_e": 1.64}, {"element": "Se", "height_ang": -0.38, "stacking": "hexagonal", "neighbours_ang": "3 Be at 2.239, 1 Be at 2.247", "bader_charge_e": -1.64}, {"element": "Be", "height_ang": 0.38, "stacking": "hexagonal", "neighbours_ang": "3 Se at 2.239, 1 Se at 2.245", "bader_charge_e": 1.64}, {"element": "Se", "height_ang": 2.62, "stacking": "hexagonal", "neighbours_ang": "3 Be at 2.237, 1 Be at 2.245", "bader_charge_e": -1.64}, {"element": "Be", "height_ang": 3.37, "stacking": "cubic", "neighbours_ang": "4 Se at 2.236", "bader_charge_e": 1.64}]}, "perfect_crystal_r2SCAN": {"space_group": "F-43m (216)", "unstrained_cell_to_which_the_indices_refer": {"a_ang": 5.163, "b_ang": 5.163, "c_ang": 5.163, "alpha": 90.0, "beta": 90.0, "gamma": 90.0}, "bulk_modulus_at_fixed_shape_and_sites_GPa": 80, "unstrained_gap_eV": 3.13, "atoms": [{"element": "Se", "neighbours_ang": "4 Be at 2.236", "bader_charge_e": -1.64}, {"element": "Be", "neighbours_ang": "4 Se at 2.236", "bader_charge_e": 1.64}]}, "structure_r2SCAN": {"space_group": "P3m1 (156)", "cell_ang": [[3.651, 0.0, 0.0], [1.825, 3.162, 0.0], [0.0, 0.0, 50.709]], "atoms_ang": ["Be 0.000 0.000 -0.017", "Se 0.000 0.000 2.219", "Be 3.651 2.108 2.964", "Se 3.651 2.108 5.199", "Be 1.825 1.054 5.944", "Se 1.825 1.054 8.180", "Be 0.000 0.000 8.925", "Se 0.000 0.000 11.161", "Be 3.651 2.108 11.906", "Se 3.651 2.108 14.141", "Be 1.825 1.054 14.886", "Se 1.825 1.054 17.122", "Be 0.000 0.000 17.867", "Se 0.000 0.000 20.103", "Be 3.651 2.108 20.848", "Se 3.651 2.108 23.083", "Be 1.825 1.054 23.834", "Se 1.825 1.054 26.081", "Be 3.651 2.108 26.835", "Se 3.651 2.108 29.080", "Be 1.825 1.054 29.829", "Se 1.825 1.054 32.063", "Be 0.000 0.000 32.808", "Se 0.000 0.000 35.044", "Be 3.651 2.108 35.789", "Se 3.651 2.108 38.024", "Be 1.825 1.054 38.769", "Se 1.825 1.054 41.005", "Be 0.000 0.000 41.750", "Se 0.000 0.000 43.985", "Be 3.651 2.108 44.731", "Se 3.651 2.108 46.966", "Be 1.825 1.054 47.711", "Se 1.825 1.054 49.947"]}, "run_times": ["r²SCAN relaxation of the perfect crystal, in the DFT code (2 atoms): 7 s on 8 vCPUs (AMD EPYC).", "r²SCAN relaxation of a fault, with single points of it and of the perfect crystal, in the DFT code (34 atoms): 145 s on 16 vCPUs (AMD EPYC).", "HSE06 single points on r²SCAN's structures, in the DFT code (34 atoms): 412 s on 16 vCPUs (Intel Xeon 6975P-C).", "PBEsol search for the perfect crystal's volume, in the DFT code (2 atoms): 4 s on 8 vCPUs (AMD EPYC).", "PBEsol single points on r²SCAN's structures, in the DFT code (34 atoms): 46 s on 16 vCPUs (AMD EPYC).", "LDA search for the perfect crystal's volume, in the DFT code (2 atoms): 4 s on 8 vCPUs (AMD EPYC).", "LDA single points on r²SCAN's structures, in the DFT code (34 atoms): 47 s on 16 vCPUs (AMD EPYC).", "TASK single points on r²SCAN's structures, in the DFT code (34 atoms): 150 s on 16 vCPUs (AMD EPYC).", "r²SCAN single points with the RPA's energy, on short unrelaxed cells, in the DFT code (16 atoms): 1,612 s on 32 vCPUs (Intel Xeon)."]}